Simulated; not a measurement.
{"formula": "CuCrO2", "space_group": "R-3m", "property": "relaxed structure and ground state", "method": {"name": "optB86b-vdW", "program": "VASP 6.6.1", "in_general": "The crystal is relaxed with density functional theory in VASP, a plane-wave PAW code, using optB86b-vdW, a nonlocal van der Waals functional, with spin. DFT starts from a learned potential's guess (PET-MAD or PET-OMat) where that lies near the starting structure, and from the starting structure too where the guess goes far. A few collinear magnetic orders are tried wherever a moment survives, and the relaxation keeps the starting symmetry unless such an order lowers it. All this is at 0 K, for perfectly ordered crystals, without zero-point energy, spin–orbit coupling or a Hubbard U. VASP gives the energies, forces and stresses, and our own optimiser moves the atoms and the cell, with the stress corrected for the finite cutoff.", "caveats": ["This functional's exchange is a GGA's, which makes a magnetic insulator's gap far too narrow, or closes it. In our test rev-vdW-DF2 gave NiCl₂ 1.0 eV, where HSE06 gave 4.2."]}, "notes": ["This functional's exchange is a GGA's, which makes a magnetic insulator's gap far too narrow, or closes it. In our test rev-vdW-DF2 gave NiCl₂ 1.0 eV, where HSE06 gave 4.2."], "caution": "Some of these results are doubtful; see the notes after them.", "structure": {"cell": {"a": 2.931, "c": 17.351}, "sites": [["Cu", "3a", 0, 0, 0], ["Cr", "3b", 0, 0, 0.5], ["O", "6c", 0, 0, 0.1068]], "relaxed_in": "optB86b-vdW", "starting_structure": "a measured one from the Crystallography Open Database", "before_relaxation": {"space_group": "R-3m", "cell": {"a": 2.973, "c": 17.1}, "sites": [["Cu", "3a", 0, 0, 0], ["Cr", "3b", 0, 0, 0.5], ["O", "6c", 0, 0, 0.1079]]}}, "values": {"volume_Å3_per_atom": 10.76, "density_g_per_cm3": 5.69, "formation_energy_eV_per_atom": -1.559, "band_gap_eV": 1.43, "least_direct_gap_eV": 1.58, "magnetic_order": "antiferromagnetic", "net_spin_moment_μB_per_formula_unit": 0.0, "largest_atomic_spin_moment_μB": 2.3}, "measured": ["Measured at an unlisted temperature: a = 2.973 Å and c = 17.100 Å (Zeitschrift für Kristallographie 211, 482, 1996; COD 8104066). The relaxed volume is 1.4% smaller. In the measured cell, the relaxed fractional coordinates put every atom within 0.02 Å of its measured place."], "notes_on_the_results": {"notes": ["Relaxed CuCrO₂: space group R-3m, 4 atoms in the primitive cell, 10.76 Å³ per atom, 5.69 g/cm³", "Neighbours: Cu has 2 O at 1.85 Å (180° apart) and 6 Cu at 2.93 Å. Cr has 6 O at 1.99 Å [CrO₆ octahedron, angles 85 to 95°]. O has 1 Cu at 1.85 Å and 3 Cr at 1.99 Å. The shortest Cr–Cr distance is 2.93 Å and Cu–Cr 3.35 Å.", "Formation energy: −1.559 eV per atom, from fcc Cu (space group Fm-3m), antiferromagnetic bcc Cr (space group Im-3m) and O₂ molecules.", "Magnetism: antiferromagnetic, with no net moment. Spins are opposed in 2/3 of the Cr–Cr pairs at 2.93 Å. The moments within atomic spheres, whose radii are about 0.4 of each atom's shortest bond and so grow with it, are Cr ±2.30 μB.", "This is the lowest state found from 11 collinear starts. On the structure relaxed from parallel spins, rougher runs with fewer k-points give the states these energies in meV per Cr, by the share of Cr–Cr pairs that are opposed: 2/3 at 2.98 Å, 1/3 at 5.17 Å and 1/3 at 5.95 Å, −28; this order (2/3 at 2.98 Å, 1/3 at 5.17 Å and 2/3 at 5.95 Å), −27; 2/3 at 2.98 Å, 1/3 at 5.17 Å and half at 5.95 Å, −27; 2/3 at 2.98 Å, 2/3 at 5.17 Å and half at 5.95 Å, −26; parallel, 0. With each relaxed and with the full k-points, this state lies 52 meV per Cr below parallel spins. The order that is lowest in the list has no final run to set against this one, so the pattern of the opposed spins is in doubt. The list leaves out further states, from −26 up.", "This order strains the crystal by up to 0.8% and shifts atoms by up to 0.04 Å, which is averaged out in the structure above.", "Band gap (optB86b-vdW): 1.43 eV, indirect. The least direct gap is 1.58 eV. That is in the zone of the magnetic cell, which is 4 times as large as the crystal's primitive cell and folds its bands."], "on_the_method": {"caveats": ["The order that is lowest in the list has no final run to set against this one, so the pattern of the opposed spins is in doubt."]}}, "run_times": {"this_calculation": ["VASP, optB86b-vdW single point, 10 runs: from 14 s (4 atoms, 108 k-points, light settings) to 2.6 min (8 atoms, 256 k-points, spin-polarised) on 16 vCPUs, summing to 7.0 min.", "VASP, optB86b-vdW single point, 8 runs (16 atoms, spin-polarised): from 61 s (64 k-points, light settings) to 4.2 min (128 k-points) on 32 vCPUs, summing to 14 min.", "The learned potential PET-OMat, finite-difference Hessian to precondition DFT's relaxation, 4 runs: from 8 s (4 atoms) to 10 s (8 atoms) on 4 vCPUs (Intel Xeon), summing to 36 s.", "VASP, optB86b-vdW relaxation, 2 runs (spin-polarised): 76 s (4 atoms, 108 k-points, 4 steps) and 4.5 min (8 atoms, 60 k-points, 6 steps) on 16 vCPUs (Intel Xeon).", "VASP, optB86b-vdW relaxation, 2 runs (16 atoms, spin-polarised): 4.6 min (30 k-points, 6 steps) and 5.5 min (36 k-points, 5 steps) on 32 vCPUs (AMD EPYC).", "VASP, optB86b-vdW single point with band energies (16 atoms, 128 k-points, bands at 241 k-points, spin-polarised): 15 min on 32 vCPUs (AMD EPYC).", "Together these used 24 vCPU-hours."]}}